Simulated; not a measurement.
{"formula": "Nb2N", "space_group": "P-31m", "property": "electric field gradients and quadrupole couplings", "method": {"name": "r²SCAN", "program": "dft", "known_error": "In our tests on 74 crystals, 83 quadrupole couplings of various elements lay typically 10% from the measured ones, and within 25% four times in five, though small ones can be far off."}, "notes": ["The gradients are for atoms at rest. Vzz is the tensor's principal value of largest size. A coupling is the size of eQVzz/h, for the isotope's tabulated quadrupole moment Q (Stone, IAEA, INDC(NDS)-0833, 2021). A site's number counts its element's sites in the structure's order."], "caution": "Some of these results are doubtful; see the notes after them.", "values": {"sites": {"Nb": {"Vzz_1e21_V_per_m2": -3.93, "asymmetry": 0.43, "Vzz_axis": "towards a neighbouring N", "isotope": "93Nb", "quadrupole_coupling_size_MHz": 30.4, "highest_NQR_line_MHz": 4.99}, "N1": {"Vzz_1e21_V_per_m2": 0.01}, "N2": {"Vzz_1e21_V_per_m2": -0.17, "asymmetry": 0.0, "isotope": "14N", "quadrupole_coupling_size_MHz": 0.085, "highest_NQR_line_MHz": 0.064}}}, "structure": {"cell": {"a": 5.303, "c": 4.977}, "sites": [["Nb", "6k", 0.3337, 0, 0.2482], ["N", "1a", 0, 0, 0], ["N", "2d", "1/3", "2/3", 0.5]], "relaxed_in": "r²SCAN", "starting_structure": "a calculated one from the Materials Project"}, "ground_state": {"method": "r²SCAN", "program": "dft", "energy_above_hull_meV_per_atom": 0, "magnetic_order": "none"}, "notes_on_the_results": {"notes": ["By Löwdin's projections, Nb's d orbitals hold 4.11 electrons, and dxy + dx²−y² − (dxz + dyz)/2 − dz² is +0.19, with z along the axis of Vzz. These counts move charge from anions to cations, so they compare only between sites with like neighbours, and to about 0.03 electron. A positive imbalance makes Vzz more positive, but uneven p orbitals, which aren't counted, often outweigh it.", "At N1 and N2, a coarser mesh of k-points may change the gradient by up to a quarter, or by 0.04 × 10²¹ V/m² where it is small.", "At N1 the asymmetry comes out as 0.00, and 14N's coupling and highest NQR line as 0.0025 and 0.0019 MHz. Only Vzz is given as a value, and it shows only that the gradient is near zero, since in a metal so small a one may be mostly the k-mesh's noise."]}, "run_times": {"this_property": ["r²SCAN single point with electric field gradients, 2 runs (9 atoms): 9 s (1,872 k-points) and 15 s (4,116 k-points) on 16 vCPUs (AMD EPYC).", "r²SCAN single point (9 atoms, 10×10×10 k-mesh): 18 s on 4 vCPUs (AMD EPYC).", "Together these used 7.6 vCPU-minutes."]}}